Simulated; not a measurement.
{"material": "amorphous TiZnO₃ on 4H-SiC", "family": "amorphous insulators on GaN and silicon carbide", "design": {"channel": "4H-SiC", "host": "Ti", "guest": "Zn", "share": 0.5, "nitrogen": 0}, "what": "one periodic stack of amorphous TiZnO₃ and 4H-SiC(0001), with two interfaces", "formula": "Ti22Zn22C120H24O78Si120", "method": "Quenched from the melt with the learned potential PET-MAD, and partly relaxed in r²SCAN with the channel's inner planes held. The barriers use this stack's line-up, HSE06 edges for the channel, and dielectric-dependent PBE0 edges for the vibrating glass. The channel is two mirrored halves, whose backs are capped with hydrogen and face each other across a gap.", "check_against_measurements": {"summary": "Barriers for holes were compared with 18 photoemission values from three groups, mostly of simple oxides on GaN. A change of insulator within one group's values was 0.63 eV off, against 1.03 eV for predicting no change, but among the metal oxides alone it was hardly better than predicting no change. Barriers for electrons failed the same check (1.6 eV off, no better than no change), and oxynitrides, the interface's own dipole and the other properties are unchecked.", "properties": {"barrier for holes": {"bar": "missed, with an error in a change of 0.63 eV, where 0.5 was allowed and predicting no change gives 1.03", "least_change_taken_as_resolved": "0.65 eV"}}, "failed": {"barrier for electrons": "an error in a change of 1.63 eV, against a bar of 0.50 and 1.60 for predicting no change"}}, "known_limit": "Against 12 measured cases on GaN and SiC, ten of this method's conduction edges were within about 0.8 eV, as often high as low. MgO's was about 3 eV too low, and that of an oxide of Al and Ti 1.5 eV too high. So a change in the barrier for electrons between insulators was no better than predicting none.", "caveats": ["By our own rule, a cell is partly crystallised if its cations' strongest Bragg peak is over half a perfect crystal's. Glassy ones have 0.15 to 0.4 of it, and some lie between.", "The hybrid's gaps of these glasses can miss those of real films by about 2 eV either way. Silica's is 9.9 eV against a measured 8.9 (Afanas'ev and Stesmans, 2000), and MgO's barriers on GaN are 2.3 eV for holes and 0.1 for electrons, against a measured 1.2 and 2.8 (Supardan and colleagues, 2019)."], "quench_ps": 14.4, "partly_crystallised": false, "strongest_bragg_peak_of_the_cations": 0.321, "barriers_ev": {"electrons": -0.235, "holes": 1.978}, "r2scan_gap_at_one_k_point_ev": 0.861, "largest_force_left_ev_angstrom": 0.118, "structure_from_learned_potential": {"lattice_angstrom": [[9.228, 5.328, 0.0], [-9.228, 5.328, 0.0], [0.0, 0.0, 45.257]], "sites_fractional": [["Si", 0.0005, 0.5058, 0.6041], ["Si", 0.1647, 0.8379, 0.6046], ["Si", 0.9982, 0.0062, 0.6062], ["Si", 0.1668, 0.3394, 0.6059], ["Si", 0.3286, 0.6687, 0.6042], ["Si", 0.3369, 0.1755, 0.607], ["Si", 0.4974, 0.5028, 0.6068], ["Si", 0.664, 0.8381, 0.6075], ["Si", 0.5006, 0.0069, 0.6056], ["Si", 0.6662, 0.3356, 0.6045], ["Si", 0.8337, 0.6709, 0.6048], ["Si", 0.834, 0.1694, 0.6056], ["C", 0.1654, 0.6717, 0.5904], ["C", 0.333, 0.006, 0.5925], ["C", 0.1681, 0.1721, 0.5929], ["C", 0.3329, 0.5028, 0.5916], ["C", 0.4979, 0.8371, 0.5924], ["C", 0.5003, 0.3387, 0.5915], ["C", 0.6648, 0.6701, 0.5932], ["C", 0.8307, 0.0015, 0.5918], ["C", 0.6682, 0.1698, 0.5913], ["C", 0.8331, 0.5035, 0.5913], ["C", 0.9984, 0.8389, 0.5916], ["C", 0.0002, 0.3373, 0.5918], ["Si", 0.1665, 0.6675, 0.5493], ["Si", 0.3334, 0.0014, 0.5503], ["Si", 0.1672, 0.1677, 0.5505], ["Si", 0.3334, 0.4999, 0.5499], ["Si", 0.4999, 0.8342, 0.5503], ["Si", 0.4996, 0.3343, 0.55], ["Si", 0.666, 0.6672, 0.5506], ["Si", 0.8325, 0.9997, 0.5502], ["Si", 0.667, 0.1669, 0.5498], ["Si", 0.8332, 0.5005, 0.5497], ["Si", 0.9994, 0.8345, 0.5499], ["Si", 0.0001, 0.3337, 0.5499], ["C", 0.1667, 0.5, 0.5361], ["C", 0.3333, 0.8333, 0.5361], ["C", 0.1667, 1.0, 0.5361], ["C", 0.3333, 0.3333, 0.5361], ["C", 0.5, 0.6667, 0.5361], ["C", 0.5, 0.1667, 0.5361], ["C", 0.6667, 0.5, 0.5361], ["C", 0.8333, 0.8333, 0.5361], ["C", 0.6667, 1.0, 0.5361], ["C", 0.8333, 0.3333, 0.5361], ["C", 0.0, 0.6667, 0.5361], ["C", 0.0, 0.1667, 0.5361], ["Si", 0.1667, 0.5, 0.4943], ["Si", 0.3333, 0.8333, 0.4943], ["Si", 0.1667, 1.0, 0.4943], ["Si", 0.3333, 0.3333, 0.4943], ["Si", 0.5, 0.6667, 0.4943], ["Si", 0.5, 0.1667, 0.4943], ["Si", 0.6667, 0.5, 0.4943], ["Si", 0.8333, 0.8333, 0.4943], ["Si", 0.6667, 1.0, 0.4943], ["Si", 0.8333, 0.3333, 0.4943], ["Si", 0.0, 0.6667, 0.4943], ["Si", 0.0, 0.1667, 0.4943], ["C", 0.1667, 0.6667, 0.4803], ["C", 0.3333, 0.0, 0.4803], ["C", 0.1667, 0.1667, 0.4803], ["C", 0.3333, 0.5, 0.4803], ["C", 0.5, 0.8333, 0.4803], ["C", 0.5, 0.3333, 0.4803], ["C", 0.6667, 0.6667, 0.4803], ["C", 0.8333, 0.0, 0.4803], ["C", 0.6667, 0.1667, 0.4803], ["C", 0.8333, 0.5, 0.4803], ["C", 0.0, 0.8333, 0.4803], ["C", 0.0, 0.3333, 0.4803], ["Si", 0.1667, 0.6667, 0.4386], ["Si", 0.3333, 0.0, 0.4386], ["Si", 0.1667, 0.1667, 0.4386], ["Si", 0.3333, 0.5, 0.4386], ["Si", 0.5, 0.8333, 0.4386], ["Si", 0.5, 0.3333, 0.4386], ["Si", 0.6667, 0.6667, 0.4386], ["Si", 0.8333, 0.0, 0.4386], ["Si", 0.6667, 0.1667, 0.4386], ["Si", 0.8333, 0.5, 0.4386], ["Si", 0.0, 0.8333, 0.4386], ["Si", 0.0, 0.3333, 0.4386], ["C", 1.0, 0.5, 0.4248], ["C", 0.1667, 0.8333, 0.4248], ["C", 0.0, 0.0, 0.4248], ["C", 0.1667, 0.3333, 0.4248], ["C", 0.3333, 0.6667, 0.4248], ["C", 0.3333, 0.1667, 0.4248], ["C", 0.5, 0.5, 0.4248], ["C", 0.6667, 0.8333, 0.4248], ["C", 0.5, 1.0, 0.4248], ["C", 0.6667, 0.3333, 0.4248], ["C", 0.8333, 0.6667, 0.4248], ["C", 0.8333, 0.1667, 0.4248], ["Si", 1.0, 0.5, 0.383], ["Si", 0.1667, 0.8333, 0.383], ["Si", 0.0, 0.0, 0.383], ["Si", 0.1667, 0.3333, 0.383], ["Si", 0.3333, 0.6667, 0.383], ["Si", 0.3333, 0.1667, 0.383], ["Si", 0.5, 0.5, 0.383], ["Si", 0.6667, 0.8333, 0.383], ["Si", 0.5, 1.0, 0.383], ["Si", 0.6667, 0.3333, 0.383], ["Si", 0.8333, 0.6667, 0.383], ["Si", 0.8333, 0.1667, 0.383], ["C", 0.1667, 0.6667, 0.3691], ["C", 0.3333, 0.0, 0.3691], ["C", 0.1667, 0.1667, 0.3691], ["C", 0.3333, 0.5, 0.3691], ["C", 0.5, 0.8333, 0.3691], ["C", 0.5, 0.3333, 0.3691], ["C", 0.6667, 0.6667, 0.3691], ["C", 0.8333, 0.0, 0.3691], ["C", 0.6667, 0.1667, 0.3691], ["C", 0.8333, 0.5, 0.3691], ["C", 0.0, 0.8333, 0.3691], ["C", 0.0, 0.3333, 0.3691], ["H", 0.1667, 0.6667, 0.3454], ["H", 0.3333, 0.0, 0.3454], ["H", 0.1667, 0.1667, 0.3454], ["H", 0.3333, 0.5, 0.3454], ["H", 0.5, 0.8333, 0.3454], ["H", 0.5, 0.3333, 0.3454], ["H", 0.6667, 0.6667, 0.3454], ["H", 0.8333, 0.0, 0.3454], ["H", 0.6667, 0.1667, 0.3454], ["H", 0.8333, 0.5, 0.3454], ["H", 0.0, 0.8333, 0.3454], ["H", 0.0, 0.3333, 0.3454], ["Si", 0.0008, 0.5044, 0.9995], ["Si", 0.1675, 0.8369, 0.9992], ["Si", 0.9937, 0.9955, 0.9987], ["Si", 0.1642, 0.3327, 0.9983], ["Si", 0.332, 0.667, 0.9997], ["Si", 0.3326, 0.1661, 0.9982], ["Si", 0.4954, 0.501, 0.0005], ["Si", 0.6637, 0.8336, 0.0002], ["Si", 0.4982, 0.0045, 0.999], ["Si", 0.6647, 0.3357, 0.0002], ["Si", 0.8312, 0.6676, 0.9995], ["Si", 0.8306, 0.1646, 0.0008], ["C", 0.1665, 0.6683, 0.0136], ["C", 0.3334, 0.0027, 0.0138], ["C", 0.1637, 0.1647, 0.0119], ["C", 0.329, 0.4986, 0.014], ["C", 0.4983, 0.8362, 0.0132], ["C", 0.4977, 0.3342, 0.0135], ["C", 0.6645, 0.6671, 0.0139], ["C", 0.8307, 0.999, 0.0143], ["C", 0.6657, 0.1691, 0.0139], ["C", 0.8325, 0.5016, 0.0134], ["C", 0.9974, 0.8329, 0.0136], ["C", 0.9987, 0.3345, 0.013], ["Si", 0.1667, 0.6669, 0.0553], ["Si", 0.3334, 0.0006, 0.0553], ["Si", 0.1662, 0.1661, 0.0546], ["Si", 0.3322, 0.4994, 0.0555], ["Si", 0.4996, 0.834, 0.0552], ["Si", 0.4994, 0.3332, 0.0553], ["Si", 0.6666, 0.6669, 0.0555], ["Si", 0.833, 0.9996, 0.0557], ["Si", 0.6663, 0.167, 0.0555], ["Si", 0.8334, 0.5005, 0.0554], ["Si", 0.9995, 0.8334, 0.0552], ["Si", 0.0002, 0.3338, 0.0552], ["C", 0.1667, 0.5, 0.0694], ["C", 0.3333, 0.8333, 0.0694], ["C", 0.1667, 1.0, 0.0694], ["C", 0.3333, 0.3333, 0.0694], ["C", 0.5, 0.6667, 0.0694], ["C", 0.5, 0.1667, 0.0694], ["C", 0.6667, 0.5, 0.0694], ["C", 0.8333, 0.8333, 0.0694], ["C", 0.6667, 1.0, 0.0694], ["C", 0.8333, 0.3333, 0.0694], ["C", 0.0, 0.6667, 0.0694], ["C", 0.0, 0.1667, 0.0694], ["Si", 0.1667, 0.5, 0.1113], ["Si", 0.3333, 0.8333, 0.1113], ["Si", 0.1667, 1.0, 0.1113], ["Si", 0.3333, 0.3333, 0.1113], ["Si", 0.5, 0.6667, 0.1113], ["Si", 0.5, 0.1667, 0.1113], ["Si", 0.6667, 0.5, 0.1113], ["Si", 0.8333, 0.8333, 0.1113], ["Si", 0.6667, 1.0, 0.1113], ["Si", 0.8333, 0.3333, 0.1113], ["Si", 0.0, 0.6667, 0.1113], ["Si", 0.0, 0.1667, 0.1113], ["C", 0.1667, 0.6667, 0.1252], ["C", 0.3333, 0.0, 0.1252], ["C", 0.1667, 0.1667, 0.1252], ["C", 0.3333, 0.5, 0.1252], ["C", 0.5, 0.8333, 0.1252], ["C", 0.5, 0.3333, 0.1252], ["C", 0.6667, 0.6667, 0.1252], ["C", 0.8333, 0.0, 0.1252], ["C", 0.6667, 0.1667, 0.1252], ["C", 0.8333, 0.5, 0.1252], ["C", 0.0, 0.8333, 0.1252], ["C", 0.0, 0.3333, 0.1252], ["Si", 0.1667, 0.6667, 0.1669], ["Si", 0.3333, 0.0, 0.1669], ["Si", 0.1667, 0.1667, 0.1669], ["Si", 0.3333, 0.5, 0.1669], ["Si", 0.5, 0.8333, 0.1669], ["Si", 0.5, 0.3333, 0.1669], ["Si", 0.6667, 0.6667, 0.1669], ["Si", 0.8333, 0.0, 0.1669], ["Si", 0.6667, 0.1667, 0.1669], ["Si", 0.8333, 0.5, 0.1669], ["Si", 0.0, 0.8333, 0.1669], ["Si", 0.0, 0.3333, 0.1669], ["C", 1.0, 0.5, 0.1807], ["C", 0.1667, 0.8333, 0.1807], ["C", 0.0, 0.0, 0.1807], ["C", 0.1667, 0.3333, 0.1807], ["C", 0.3333, 0.6667, 0.1807], ["C", 0.3333, 0.1667, 0.1807], ["C", 0.5, 0.5, 0.1807], ["C", 0.6667, 0.8333, 0.1807], ["C", 0.5, 1.0, 0.1807], ["C", 0.6667, 0.3333, 0.1807], ["C", 0.8333, 0.6667, 0.1807], ["C", 0.8333, 0.1667, 0.1807], ["Si", 1.0, 0.5, 0.2225], ["Si", 0.1667, 0.8333, 0.2225], ["Si", 0.0, 0.0, 0.2225], ["Si", 0.1667, 0.3333, 0.2225], ["Si", 0.3333, 0.6667, 0.2225], ["Si", 0.3333, 0.1667, 0.2225], ["Si", 0.5, 0.5, 0.2225], ["Si", 0.6667, 0.8333, 0.2225], ["Si", 0.5, 1.0, 0.2225], ["Si", 0.6667, 0.3333, 0.2225], ["Si", 0.8333, 0.6667, 0.2225], ["Si", 0.8333, 0.1667, 0.2225], ["C", 0.1667, 0.6667, 0.2365], ["C", 0.3333, 0.0, 0.2365], ["C", 0.1667, 0.1667, 0.2365], ["C", 0.3333, 0.5, 0.2365], ["C", 0.5, 0.8333, 0.2365], ["C", 0.5, 0.3333, 0.2365], ["C", 0.6667, 0.6667, 0.2365], ["C", 0.8333, 0.0, 0.2365], ["C", 0.6667, 0.1667, 0.2365], ["C", 0.8333, 0.5, 0.2365], ["C", 0.0, 0.8333, 0.2365], ["C", 0.0, 0.3333, 0.2365], ["H", 0.1667, 0.6667, 0.2601], ["H", 0.3333, 0.0, 0.2601], ["H", 0.1667, 0.1667, 0.2601], ["H", 0.3333, 0.5, 0.2601], ["H", 0.5, 0.8333, 0.2601], ["H", 0.5, 0.3333, 0.2601], ["H", 0.6667, 0.6667, 0.2601], ["H", 0.8333, 0.0, 0.2601], ["H", 0.6667, 0.1667, 0.2601], ["H", 0.8333, 0.5, 0.2601], ["H", 0.0, 0.8333, 0.2601], ["H", 0.0, 0.3333, 0.2601], ["O", 0.8412, 0.6648, 0.6414], ["Zn", 0.665, 0.0029, 0.6733], ["O", 0.8108, 0.9803, 0.913], ["O", 0.9408, 0.1287, 0.8036], ["O", 0.8264, 0.1573, 0.9644], ["O", 0.6503, 0.6692, 0.9203], ["Ti", 0.8461, 0.4042, 0.7734], ["O", 0.4926, 0.3179, 0.9168], ["O", 0.538, 0.8909, 0.8083], ["O", 0.9668, 0.9814, 0.9626], ["Ti", 0.0668, 0.1526, 0.87], ["O", 0.0374, 0.9061, 0.7927], ["Zn", 0.5717, 0.0743, 0.8241], ["O", 0.5294, 0.3645, 0.6887], ["O", 0.374, 0.3643, 0.7262], ["Ti", 0.6771, 0.7316, 0.7597], ["Ti", 0.2386, 0.2911, 0.7572], ["O", 0.5081, 0.0299, 0.6417], ["Ti", 0.4719, 0.65, 0.9357], ["Zn", 0.2359, 0.8508, 0.8325], ["Zn", 0.3069, 0.3101, 0.9316], ["O", 0.5668, 0.5053, 0.7705], ["O", 0.9867, 0.4282, 0.8062], ["O", 0.309, 0.6515, 0.64], ["O", 0.2072, 0.4418, 0.7616], ["O", 0.66, 0.3307, 0.6402], ["O", 0.1634, 0.3484, 0.6429], ["O", 0.1601, 0.6762, 0.6869], ["O", 0.9958, 0.8206, 0.6931], ["Ti", 0.8794, 0.2324, 0.8228], ["O", 0.7264, 0.1045, 0.854], ["O", 0.1726, 0.846, 0.9643], ["O", 0.3596, 0.1969, 0.6435], ["O", 0.6641, 0.179, 0.9141], ["Zn", 0.3306, 0.5787, 0.731], ["O", 0.3847, 0.0584, 0.8272], ["Zn", 0.6506, 0.996, 0.9387], ["Ti", 0.3324, 0.8249, 0.901], ["Ti", 0.4645, 0.744, 0.8372], ["O", 0.3016, 0.7418, 0.7394], ["O", 0.346, 0.1726, 0.9621], ["O", 0.8555, 0.0591, 0.6958], ["Ti", 0.4996, 0.1652, 0.6675], ["O", 0.9314, 0.9645, 0.8522], ["Zn", 0.8923, 0.1073, 0.7395], ["O", 0.3387, 0.6584, 0.9639], ["O", 0.5205, 0.3882, 0.8332], ["O", 0.5143, 0.7199, 0.7519], ["Ti", 0.4776, 0.155, 0.9322], ["Ti", 0.9856, 0.1572, 0.6674], ["O", 0.2257, 0.7437, 0.7966], ["Ti", 0.3614, 0.2166, 0.8243], ["Zn", 0.0337, 0.7102, 0.939], ["Zn", 0.1491, 0.4973, 0.9327], ["O", 0.3672, 0.5782, 0.8179], ["O", 0.7271, 0.738, 0.8022], ["Ti", 0.8204, 0.8289, 0.9347], ["O", 0.3574, 0.0059, 0.9078], ["Ti", 0.5815, 0.4417, 0.731], ["O", 0.6655, 0.3402, 0.9633], ["O", 0.7823, 0.5035, 0.8034], ["Ti", 0.0093, 0.7058, 0.6665], ["Zn", 0.6373, 0.4912, 0.9396], ["O", 0.677, 0.1969, 0.6896], ["Ti", 0.8189, 0.2605, 0.8856], ["Zn", 0.9125, 0.6707, 0.7239], ["Zn", 0.9895, 0.1608, 0.9387], ["Zn", 0.9296, 0.5463, 0.8365], ["Ti", 0.3449, 0.3534, 0.6779], ["O", 0.8157, 0.9239, 0.7618], ["O", 0.492, 0.5023, 0.6437], ["O", 0.9607, 0.3309, 0.9153], ["Zn", 0.4136, 0.81, 0.7754], ["O", 0.3311, 0.5044, 0.9161], ["O", 0.9571, 0.5872, 0.7568], ["O", 0.1758, 0.1932, 0.6858], ["O", 0.4895, 0.506, 0.9644], ["Zn", 0.7368, 0.933, 0.8727], ["O", 0.878, 0.2878, 0.7439], ["Ti", 0.8996, 0.932, 0.8032], ["O", 0.0156, 0.5221, 0.6405], ["O", 0.7079, 0.6394, 0.7251], ["O", 0.1934, 0.9009, 0.7341], ["O", 0.2212, 0.2006, 0.8482], ["O", 0.4904, 0.8201, 0.9158], ["O", 0.8243, 0.3984, 0.8646], ["O", 0.8448, 0.1661, 0.6416], ["O", 0.9899, 0.2671, 0.8599], ["O", 0.0021, 0.3559, 0.6877], ["O", 0.5081, 0.0254, 0.963], ["O", 0.9444, 0.7965, 0.9122], ["Zn", 0.1948, 0.5414, 0.7975], ["O", 0.3516, 0.8018, 0.8607], ["Ti", 0.635, 0.533, 0.8084], ["O", 0.6093, 0.7523, 0.8571], ["Zn", 0.9692, 0.8208, 0.8719], ["O", 0.3695, 0.045, 0.6927], ["O", 0.4784, 0.857, 0.6919], ["O", 0.9989, 0.5098, 0.9629], ["O", 0.6512, 0.8408, 0.6436], ["O", 0.1627, 0.6751, 0.9124], ["Zn", 0.6826, 0.4998, 0.6615], ["Ti", 0.3085, 0.8464, 0.708], ["Ti", 0.8313, 0.3419, 0.7068], ["O", 0.1455, 0.8299, 0.6405], ["O", 0.827, 0.6673, 0.9628], ["O", 0.7307, 0.226, 0.7994], ["O", 0.6605, 0.8303, 0.9638], ["O", 0.8549, 0.5174, 0.6911], ["O", 0.0885, 0.1377, 0.741], ["Ti", 0.1487, 0.5132, 0.667], ["O", 0.3107, 0.233, 0.7871], ["O", 0.0393, 0.7423, 0.8453], ["Zn", 0.1402, 0.0226, 0.7129], ["O", 0.3225, 0.5192, 0.6885], ["Zn", 0.4771, 0.7071, 0.6658], ["Zn", 0.8284, 0.3289, 0.9462], ["Zn", 0.1162, 0.7965, 0.7707], ["O", 0.9952, 0.0249, 0.6421], ["O", 0.1583, 0.3279, 0.9618], ["O", 0.128, 0.1752, 0.9073], ["O", 0.6928, 0.3669, 0.7409]]}, "structure_after_r2scan": {"lattice_angstrom": [[9.228, 5.328, 0.0], [-9.228, 5.328, 0.0], [0.0, 0.0, 45.257]], "sites_fractional": [["Si", 0.0016, 0.5021, 0.6044], ["Si", 0.1658, 0.8343, 0.6047], ["Si", 0.9993, 0.0022, 0.6061], ["Si", 0.1678, 0.3355, 0.6055], ["Si", 0.3298, 0.6648, 0.6045], ["Si", 0.338, 0.172, 0.6069], ["Si", 0.4994, 0.4996, 0.6069], ["Si", 0.6656, 0.8347, 0.6073], ["Si", 0.501, 0.0023, 0.6053], ["Si", 0.6667, 0.3309, 0.6047], ["Si", 0.8348, 0.6669, 0.6054], ["Si", 0.835, 0.1656, 0.6058], ["C", 0.1665, 0.6685, 0.5907], ["C", 0.3335, 0.0026, 0.5926], ["C", 0.1689, 0.1686, 0.5928], ["C", 0.3343, 0.4999, 0.5916], ["C", 0.4987, 0.8334, 0.5925], ["C", 0.5014, 0.3355, 0.5916], ["C", 0.6667, 0.6673, 0.5934], ["C", 0.8321, 0.9986, 0.5918], ["C", 0.6689, 0.166, 0.5914], ["C", 0.8337, 0.4999, 0.5916], ["C", 0.9992, 0.8352, 0.592], ["C", 0.0008, 0.3342, 0.5919], ["Si", 0.1667, 0.667, 0.5494], ["Si", 0.3333, 0.0007, 0.5502], ["Si", 0.1675, 0.1671, 0.5504], ["Si", 0.3336, 0.4994, 0.5499], ["Si", 0.4999, 0.8335, 0.5502], ["Si", 0.4998, 0.3338, 0.5501], ["Si", 0.6665, 0.6667, 0.5506], ["Si", 0.8326, 0.9993, 0.5502], ["Si", 0.6673, 0.1663, 0.5498], ["Si", 0.8333, 0.4998, 0.5498], ["Si", 0.9994, 0.8337, 0.55], ["Si", 0.0, 0.3333, 0.55], ["C", 0.1667, 0.5, 0.5361], ["C", 0.3333, 0.8333, 0.5361], ["C", 0.1667, 1.0, 0.5361], ["C", 0.3333, 0.3333, 0.5361], ["C", 0.5, 0.6667, 0.5361], ["C", 0.5, 0.1667, 0.5361], ["C", 0.6667, 0.5, 0.5361], ["C", 0.8333, 0.8333, 0.5361], ["C", 0.6667, 1.0, 0.5361], ["C", 0.8333, 0.3333, 0.5361], ["C", 0.0, 0.6667, 0.5361], ["C", 0.0, 0.1667, 0.5361], ["Si", 0.1667, 0.5, 0.4943], ["Si", 0.3333, 0.8333, 0.4943], ["Si", 0.1667, 1.0, 0.4943], ["Si", 0.3333, 0.3333, 0.4943], ["Si", 0.5, 0.6667, 0.4943], ["Si", 0.5, 0.1667, 0.4943], ["Si", 0.6667, 0.5, 0.4943], ["Si", 0.8333, 0.8333, 0.4943], ["Si", 0.6667, 1.0, 0.4943], ["Si", 0.8333, 0.3333, 0.4943], ["Si", 0.0, 0.6667, 0.4943], ["Si", 0.0, 0.1667, 0.4943], ["C", 0.1667, 0.6667, 0.4803], ["C", 0.3333, 0.0, 0.4803], ["C", 0.1667, 0.1667, 0.4803], ["C", 0.3333, 0.5, 0.4803], ["C", 0.5, 0.8333, 0.4803], ["C", 0.5, 0.3333, 0.4803], ["C", 0.6667, 0.6667, 0.4803], ["C", 0.8333, 0.0, 0.4803], ["C", 0.6667, 0.1667, 0.4803], ["C", 0.8333, 0.5, 0.4803], ["C", 0.0, 0.8333, 0.4803], ["C", 0.0, 0.3333, 0.4803], ["Si", 0.1667, 0.6667, 0.4386], ["Si", 0.3333, 0.0, 0.4386], ["Si", 0.1667, 0.1667, 0.4386], ["Si", 0.3333, 0.5, 0.4386], ["Si", 0.5, 0.8333, 0.4386], ["Si", 0.5, 0.3333, 0.4386], ["Si", 0.6667, 0.6667, 0.4386], ["Si", 0.8333, 0.0, 0.4386], ["Si", 0.6667, 0.1667, 0.4386], ["Si", 0.8333, 0.5, 0.4386], ["Si", 0.0, 0.8333, 0.4386], ["Si", 0.0, 0.3333, 0.4386], ["C", 1.0, 0.5, 0.4248], ["C", 0.1667, 0.8333, 0.4248], ["C", 0.0, 0.0, 0.4248], ["C", 0.1667, 0.3333, 0.4248], ["C", 0.3333, 0.6667, 0.4248], ["C", 0.3333, 0.1667, 0.4248], ["C", 0.5, 0.5, 0.4248], ["C", 0.6667, 0.8333, 0.4248], ["C", 0.5, 1.0, 0.4248], ["C", 0.6667, 0.3333, 0.4248], ["C", 0.8333, 0.6667, 0.4248], ["C", 0.8333, 0.1667, 0.4248], ["Si", 1.0, 0.5, 0.383], ["Si", 0.1667, 0.8333, 0.383], ["Si", 0.0, 0.0, 0.383], ["Si", 0.1667, 0.3333, 0.383], ["Si", 0.3333, 0.6667, 0.383], ["Si", 0.3333, 0.1667, 0.383], ["Si", 0.5, 0.5, 0.383], ["Si", 0.6667, 0.8333, 0.383], ["Si", 0.5, 1.0, 0.383], ["Si", 0.6667, 0.3333, 0.383], ["Si", 0.8333, 0.6667, 0.383], ["Si", 0.8333, 0.1667, 0.383], ["C", 0.1667, 0.6667, 0.3691], ["C", 0.3333, 0.0, 0.3691], ["C", 0.1667, 0.1667, 0.3691], ["C", 0.3333, 0.5, 0.3691], ["C", 0.5, 0.8333, 0.3691], ["C", 0.5, 0.3333, 0.3691], ["C", 0.6667, 0.6667, 0.3691], ["C", 0.8333, 0.0, 0.3691], ["C", 0.6667, 0.1667, 0.3691], ["C", 0.8333, 0.5, 0.3691], ["C", 0.0, 0.8333, 0.3691], ["C", 0.0, 0.3333, 0.3691], ["H", 0.1667, 0.6667, 0.3454], ["H", 0.3333, 0.0, 0.3454], ["H", 0.1667, 0.1667, 0.3454], ["H", 0.3333, 0.5, 0.3454], ["H", 0.5, 0.8333, 0.3454], ["H", 0.5, 0.3333, 0.3454], ["H", 0.6667, 0.6667, 0.3454], ["H", 0.8333, 0.0, 0.3454], ["H", 0.6667, 0.1667, 0.3454], ["H", 0.8333, 0.5, 0.3454], ["H", 0.0, 0.8333, 0.3454], ["H", 0.0, 0.3333, 0.3454], ["Si", 0.0014, 0.502, 0.9996], ["Si", 0.1685, 0.8348, 0.9995], ["Si", 0.9948, 0.9931, 0.9993], ["Si", 0.1652, 0.3305, 0.9987], ["Si", 0.3331, 0.6644, 0.9998], ["Si", 0.3337, 0.1638, 0.9985], ["Si", 0.497, 0.4987, 0.001], ["Si", 0.6649, 0.831, 0.0005], ["Si", 0.4992, 0.0021, 0.9994], ["Si", 0.6662, 0.333, 0.0003], ["Si", 0.8322, 0.6657, 0.0002], ["Si", 0.8315, 0.1622, 0.001], ["C", 0.1674, 0.6662, 0.0135], ["C", 0.3341, 0.0007, 0.0139], ["C", 0.1648, 0.1629, 0.0119], ["C", 0.3302, 0.4967, 0.014], ["C", 0.4991, 0.8339, 0.0131], ["C", 0.499, 0.3321, 0.0134], ["C", 0.6653, 0.6651, 0.0141], ["C", 0.8317, 0.9971, 0.0143], ["C", 0.6668, 0.1668, 0.0139], ["C", 0.8333, 0.4996, 0.0135], ["C", 0.9989, 0.8312, 0.0138], ["C", 0.9994, 0.3326, 0.013], ["Si", 0.1668, 0.6665, 0.0553], ["Si", 0.3335, 0.0002, 0.0553], ["Si", 0.1664, 0.1657, 0.0547], ["Si", 0.3322, 0.499, 0.0555], ["Si", 0.4996, 0.8336, 0.0552], ["Si", 0.4996, 0.3327, 0.0554], ["Si", 0.6666, 0.6665, 0.0557], ["Si", 0.833, 0.9992, 0.0557], ["Si", 0.6665, 0.1667, 0.0556], ["Si", 0.8334, 0.5, 0.0554], ["Si", 0.9997, 0.8331, 0.0554], ["Si", 0.0002, 0.3335, 0.0552], ["C", 0.1667, 0.5, 0.0694], ["C", 0.3333, 0.8333, 0.0694], ["C", 0.1667, 1.0, 0.0694], ["C", 0.3333, 0.3333, 0.0694], ["C", 0.5, 0.6667, 0.0694], ["C", 0.5, 0.1667, 0.0694], ["C", 0.6667, 0.5, 0.0694], ["C", 0.8333, 0.8333, 0.0694], ["C", 0.6667, 1.0, 0.0694], ["C", 0.8333, 0.3333, 0.0694], ["C", 0.0, 0.6667, 0.0694], ["C", 0.0, 0.1667, 0.0694], ["Si", 0.1667, 0.5, 0.1113], ["Si", 0.3333, 0.8333, 0.1113], ["Si", 0.1667, 1.0, 0.1113], ["Si", 0.3333, 0.3333, 0.1113], ["Si", 0.5, 0.6667, 0.1113], ["Si", 0.5, 0.1667, 0.1113], ["Si", 0.6667, 0.5, 0.1113], ["Si", 0.8333, 0.8333, 0.1113], ["Si", 0.6667, 1.0, 0.1113], ["Si", 0.8333, 0.3333, 0.1113], ["Si", 0.0, 0.6667, 0.1113], ["Si", 0.0, 0.1667, 0.1113], ["C", 0.1667, 0.6667, 0.1252], ["C", 0.3333, 0.0, 0.1252], ["C", 0.1667, 0.1667, 0.1252], ["C", 0.3333, 0.5, 0.1252], ["C", 0.5, 0.8333, 0.1252], ["C", 0.5, 0.3333, 0.1252], ["C", 0.6667, 0.6667, 0.1252], ["C", 0.8333, 0.0, 0.1252], ["C", 0.6667, 0.1667, 0.1252], ["C", 0.8333, 0.5, 0.1252], ["C", 0.0, 0.8333, 0.1252], ["C", 0.0, 0.3333, 0.1252], ["Si", 0.1667, 0.6667, 0.1669], ["Si", 0.3333, 0.0, 0.1669], ["Si", 0.1667, 0.1667, 0.1669], ["Si", 0.3333, 0.5, 0.1669], ["Si", 0.5, 0.8333, 0.1669], ["Si", 0.5, 0.3333, 0.1669], ["Si", 0.6667, 0.6667, 0.1669], ["Si", 0.8333, 0.0, 0.1669], ["Si", 0.6667, 0.1667, 0.1669], ["Si", 0.8333, 0.5, 0.1669], ["Si", 0.0, 0.8333, 0.1669], ["Si", 0.0, 0.3333, 0.1669], ["C", 1.0, 0.5, 0.1807], ["C", 0.1667, 0.8333, 0.1807], ["C", 0.0, 0.0, 0.1807], ["C", 0.1667, 0.3333, 0.1807], ["C", 0.3333, 0.6667, 0.1807], ["C", 0.3333, 0.1667, 0.1807], ["C", 0.5, 0.5, 0.1807], ["C", 0.6667, 0.8333, 0.1807], ["C", 0.5, 1.0, 0.1807], ["C", 0.6667, 0.3333, 0.1807], ["C", 0.8333, 0.6667, 0.1807], ["C", 0.8333, 0.1667, 0.1807], ["Si", 1.0, 0.5, 0.2225], ["Si", 0.1667, 0.8333, 0.2225], ["Si", 0.0, 0.0, 0.2225], ["Si", 0.1667, 0.3333, 0.2225], ["Si", 0.3333, 0.6667, 0.2225], ["Si", 0.3333, 0.1667, 0.2225], ["Si", 0.5, 0.5, 0.2225], ["Si", 0.6667, 0.8333, 0.2225], ["Si", 0.5, 1.0, 0.2225], ["Si", 0.6667, 0.3333, 0.2225], ["Si", 0.8333, 0.6667, 0.2225], ["Si", 0.8333, 0.1667, 0.2225], ["C", 0.1667, 0.6667, 0.2365], ["C", 0.3333, 0.0, 0.2365], ["C", 0.1667, 0.1667, 0.2365], ["C", 0.3333, 0.5, 0.2365], ["C", 0.5, 0.8333, 0.2365], ["C", 0.5, 0.3333, 0.2365], ["C", 0.6667, 0.6667, 0.2365], ["C", 0.8333, 0.0, 0.2365], ["C", 0.6667, 0.1667, 0.2365], ["C", 0.8333, 0.5, 0.2365], ["C", 0.0, 0.8333, 0.2365], ["C", 0.0, 0.3333, 0.2365], ["H", 0.1667, 0.6667, 0.2601], ["H", 0.3333, 0.0, 0.2601], ["H", 0.1667, 0.1667, 0.2601], ["H", 0.3333, 0.5, 0.2601], ["H", 0.5, 0.8333, 0.2601], ["H", 0.5, 0.3333, 0.2601], ["H", 0.6667, 0.6667, 0.2601], ["H", 0.8333, 0.0, 0.2601], ["H", 0.6667, 0.1667, 0.2601], ["H", 0.8333, 0.5, 0.2601], ["H", 0.0, 0.8333, 0.2601], ["H", 0.0, 0.3333, 0.2601], ["O", 0.8445, 0.658, 0.6422], ["Zn", 0.6721, 0.9925, 0.6729], ["O", 0.818, 0.9726, 0.9128], ["O", 0.9538, 0.1057, 0.8044], ["O", 0.8279, 0.1529, 0.9644], ["O", 0.6547, 0.6632, 0.9208], ["Ti", 0.8563, 0.376, 0.774], ["O", 0.4968, 0.3097, 0.9171], ["O", 0.5468, 0.8674, 0.8079], ["O", 0.9686, 0.9761, 0.963], ["Ti", 0.0735, 0.1276, 0.8712], ["O", 0.047, 0.8801, 0.7938], ["Zn", 0.5815, 0.0521, 0.8235], ["O", 0.5313, 0.3491, 0.6887], ["O", 0.3833, 0.351, 0.7277], ["Ti", 0.6873, 0.7092, 0.7606], ["Ti", 0.244, 0.2668, 0.7576], ["O", 0.5056, 0.0194, 0.6415], ["Ti", 0.4756, 0.6426, 0.9363], ["Zn", 0.2437, 0.8292, 0.8323], ["Zn", 0.3118, 0.304, 0.9323], ["O", 0.5781, 0.4811, 0.7712], ["O", 0.9962, 0.4031, 0.8065], ["O", 0.3116, 0.6441, 0.6404], ["O", 0.209, 0.4151, 0.7622], ["O", 0.6597, 0.3203, 0.6404], ["O", 0.1652, 0.3406, 0.6427], ["O", 0.1631, 0.6621, 0.6875], ["O", 0.0062, 0.8042, 0.6948], ["Ti", 0.8903, 0.2073, 0.8238], ["O", 0.7351, 0.0819, 0.8533], ["O", 0.1754, 0.8432, 0.9645], ["O", 0.3603, 0.1904, 0.6437], ["O", 0.6676, 0.1675, 0.9139], ["Zn", 0.3361, 0.5515, 0.7317], ["O", 0.3945, 0.0358, 0.8262], ["Zn", 0.6536, 0.9886, 0.9395], ["Ti", 0.3393, 0.8158, 0.9008], ["Ti", 0.4706, 0.7226, 0.8375], ["O", 0.3116, 0.7185, 0.7388], ["O", 0.3476, 0.168, 0.9621], ["O", 0.862, 0.0488, 0.6958], ["Ti", 0.4994, 0.1516, 0.6674], ["O", 0.9366, 0.9382, 0.8526], ["Zn", 0.9023, 0.0832, 0.7395], ["O", 0.3403, 0.6524, 0.9639], ["O", 0.5285, 0.363, 0.8332], ["O", 0.5217, 0.6925, 0.753], ["Ti", 0.4782, 0.1456, 0.9328], ["Ti", 0.9897, 0.1488, 0.6672], ["O", 0.234, 0.7179, 0.7969], ["Ti", 0.3683, 0.1918, 0.8249], ["Zn", 0.0414, 0.702, 0.9396], ["Zn", 0.1548, 0.4901, 0.934], ["O", 0.3756, 0.5548, 0.8185], ["O", 0.7389, 0.7141, 0.803], ["Ti", 0.8261, 0.8204, 0.9357], ["O", 0.3619, 0.995, 0.9078], ["Ti", 0.5896, 0.4212, 0.7313], ["O", 0.6683, 0.3346, 0.9632], ["O", 0.7916, 0.4775, 0.8038], ["Ti", 0.0151, 0.6954, 0.666], ["Zn", 0.6402, 0.4843, 0.9402], ["O", 0.6753, 0.1787, 0.6895], ["Ti", 0.8226, 0.2389, 0.8863], ["Zn", 0.9216, 0.648, 0.7244], ["Zn", 0.9928, 0.1535, 0.9394], ["Zn", 0.9415, 0.5233, 0.8364], ["Ti", 0.3485, 0.3405, 0.6765], ["O", 0.825, 0.9017, 0.7628], ["O", 0.4954, 0.4975, 0.6439], ["O", 0.9652, 0.3202, 0.9151], ["Zn", 0.4208, 0.7835, 0.7754], ["O", 0.3366, 0.4967, 0.9164], ["O", 0.9656, 0.563, 0.757], ["O", 0.18, 0.1864, 0.6859], ["O", 0.4925, 0.5015, 0.9647], ["Zn", 0.7424, 0.9093, 0.8735], ["O", 0.8838, 0.2638, 0.7433], ["Ti", 0.9107, 0.9078, 0.8046], ["O", 0.0173, 0.5158, 0.641], ["O", 0.7183, 0.6189, 0.7261], ["O", 0.2117, 0.8854, 0.7358], ["O", 0.2298, 0.1679, 0.8501], ["O", 0.4969, 0.814, 0.916], ["O", 0.8306, 0.3738, 0.8637], ["O", 0.8471, 0.159, 0.642], ["O", 0.9986, 0.2423, 0.8602], ["O", 0.0068, 0.3444, 0.6876], ["O", 0.5097, 0.0215, 0.9631], ["O", 0.9487, 0.7843, 0.9129], ["Zn", 0.2037, 0.5159, 0.7983], ["O", 0.3618, 0.7863, 0.8606], ["Ti", 0.6459, 0.5083, 0.8089], ["O", 0.6148, 0.73, 0.8573], ["Zn", 0.9744, 0.7941, 0.8726], ["O", 0.3645, 0.0306, 0.6925], ["O", 0.486, 0.8463, 0.6916], ["O", 1.0, 0.5053, 0.9627], ["O", 0.6549, 0.835, 0.6436], ["O", 0.1702, 0.6669, 0.9127], ["Zn", 0.6901, 0.4884, 0.6624], ["Ti", 0.3154, 0.828, 0.7085], ["Ti", 0.8321, 0.3219, 0.7069], ["O", 0.1491, 0.8244, 0.6409], ["O", 0.8274, 0.6646, 0.9635], ["O", 0.7424, 0.2028, 0.7989], ["O", 0.6634, 0.8255, 0.9639], ["O", 0.8564, 0.4982, 0.6915], ["O", 0.098, 0.1104, 0.7408], ["Ti", 0.153, 0.5015, 0.6669], ["O", 0.3151, 0.2114, 0.788], ["O", 0.0489, 0.7183, 0.8462], ["Zn", 0.1597, 0.0059, 0.7123], ["O", 0.3257, 0.5045, 0.6886], ["Zn", 0.4818, 0.6935, 0.6653], ["Zn", 0.8318, 0.3236, 0.9458], ["Zn", 0.1241, 0.7693, 0.7707], ["O", 0.9978, 0.0165, 0.6421], ["O", 0.1599, 0.3245, 0.9619], ["O", 0.1324, 0.1619, 0.9083], ["O", 0.6992, 0.3438, 0.7409]]}, "definitions": "The barrier for holes is the channel's valence edge less the insulator's, and that for electrons is the insulator's conduction edge less the channel's. By our own rule, the glass's valence edge passes over one filled level for every 20 anions, which in oxides usually puts it 0.2 to 0.7 eV under the highest, and with nitrogen can put it further. Its conduction edge passes over up to as many empty levels that are spread over fewer than ten atoms.", "run_times": ["r²SCAN and HSE06 on the channel's crystal (8 atoms): 8 s on 16 vCPUs (Intel Xeon).", "melt, quench and vibrations of the glass with PET-MAD, 6 runs (115 atoms): 2,276 to 3,147 s each on 4 vCPUs (AMD EPYC).", "r²SCAN relaxation of the glass in the DFT code, 6 runs (115 atoms): 285 to 706 s each on 16 vCPUs (AMD EPYC, Intel Xeon).", "levels of the glass in the DFT code, once with HSE06 and twice with dielectric-dependent PBE0, 6 runs (115 atoms): 351 to 687 s each on 16 vCPUs (AMD EPYC, Intel Xeon).", "melt and quench of the insulator on the channel with PET-MAD, 10 runs (290 atoms): 1,409 to 2,387 s each on 16 vCPUs (AMD EPYC).", "r²SCAN relaxation of the stack in the DFT code, 10 runs (386 atoms): 300 to 532 s each on 16 vCPUs (AMD EPYC, Intel Xeon)."]}